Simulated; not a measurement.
{"formula": "Ti4WIr", "space_group": "P-3m1", "property": "plasma frequency and Fermi velocity", "method": {"name": "r²SCAN", "program": "The DFT code and BoltzTraP2 26.3.1", "known_error": "In our tests on 28 metals, its plasma frequencies missed the measured ones by 13% in the median and were mostly too high, most of all in the magnets Fe and FeSn, at 1.7 and 2.6 times the measured."}, "notes": ["BoltzTraP2 interpolated the bands from 231 irreducible k-points. The sums over the Fermi surface are at 300 K, without spin–orbit coupling. The plasma frequency is Drude's, unscreened. All electrons are taken to have one mean free path λ, which isn't calculated. Correlations that make electrons heavier are left out."], "structure": {"cell": {"a": 4.349, "c": 5.76}, "sites": [["Ti", "2d", "1/3", "2/3", 0.1509], ["Ti", "2d", "1/3", "2/3", 0.6537], ["W", "1a", 0, 0, 0], ["Ir", "1b", 0, 0, 0.5]], "relaxed_in": "r²SCAN", "starting_structure": "a calculated one from the Alexandria database"}, "values": {"plasma_frequency_eV": 3.42, "rms_fermi_velocity_1e5_m_per_s": 2.56, "resistivity_times_mean_free_path_1e-16_ohm_m2": 11.7, "lowest_plasma_frequency_eV": 3.32, "highest_plasma_frequency_eV": 3.62, "resistivity_times_mean_free_path_along_best_axis_1e-16_ohm_m2": 11.2, "resistivity_times_mean_free_path_along_worst_axis_1e-16_ohm_m2": 12.0}, "ground_state": {"method": "r²SCAN", "program": "dft", "energy_above_hull_meV_per_atom": 56, "magnetic_order": "none"}, "notes_on_the_results": {"notes": ["The plasma frequency is 3.32 eV in the ab plane and 3.62 along c, with a root mean square of 3.42. On their own k-mesh, these sums have 1.07 states per eV and atom at the Fermi level.", "The resistivity times λ is 12.0 × 10⁻¹⁶ Ω m² in the ab plane and 11.2 along c, with a harmonic mean of 11.7."]}, "run_times": {"this_property": ["r²SCAN single point with band energies, 3 runs (6 atoms, 486 k-points): from 21 s (bands at 98 k-points) to 30 s (bands at 320 k-points) on 4 vCPUs (Intel Xeon), summing to 76 s.", "BoltzTraP2, band interpolation and Boltzmann transport, 2 runs (6 atoms, 6 bands): 3 s (98 irreducible k-points) and 4 s (231 irreducible k-points) on 4 vCPUs (Intel Xeon).", "Together these used 5.5 vCPU-minutes."]}}